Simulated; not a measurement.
{"title": "On GaF₃(01-12) with one added GaF₃ unit, one Ga atom takes 1 CH₃ in exchange for the surface's halide", "sort": "ligand exchange", "process": "A model of a step in thermal atomic layer etching. Materials and reagents are varied systematically, so this pair needn't be a known or workable etch.", "surface": "GaF₃(01-12) with one added GaF₃ unit. The reacting atom is the added Ga. It starts with 6 F as neighbours, of which 1 F is terminal.", "notation": "Each energy is that of its equation's right side less the left, so it's negative where energy is released. What isn't in square brackets is a gas.", "series": [{"series": "On fluorides and fluorinated surfaces, a metal atom takes 1 CH₃ in exchange for the surface's halide", "what_changes": "the surface", "here": "GaF₃(01-12) with one added GaF₃ unit"}, {"series": "On surfaces of GaF₃, a metal atom takes 1 CH₃ in exchange for the surface's halide", "what_changes": "the face or the site", "here": "GaF₃(01-12) with one added GaF₃ unit"}, {"series": "On GaF₃(01-12) with one added GaF₃ unit, one Ga atom takes 1 of an anionic ligand in exchange for the surface's halide", "what_changes": "the ligand", "here": "CH₃"}, {"series": "On GaF₃(01-12) with one added GaF₃ unit, one Ga atom takes one CH₃ after another", "what_changes": "their number", "here": 1}], "method": {"slab": "The slab was cut from the crystal, at r²SCAN+rVV10's lattice, as a stoichiometric and nonpolar one whose ending the learned potential PET-MAD chose. Both its sides were relaxed in r²SCAN+rVV10 before its lowest atoms were held. One formula unit was then put on top, in the lowest place that the potential found, as a model of a rough surface. For this record DFT relaxed all but the 56 held atoms of the slab's 196 (Ga₄₉F₁₄₇), in a periodic cell of 14.21 by 14.21 Å at 86° (2.01 nm²) that is 32.5 Å high.", "dft": "Plane-wave PAW DFT in our DFT code, with a cutoff of 570 eV (around which the plane waves fade out), the Γ point alone, Gaussian smearing of 0.02 eV and a dipole correction. Each gas is one molecule in a box, at the same cutoff. Structures were converged on r²SCAN+rVV10's own forces, to 0.03 eV/Å unless a doubt says otherwise, by our optimiser, in which a learned potential only chooses the next point. Each energy is then a single point with a search for lower electronic states, magnetic ones included. The values in HSE06-D3(BJ), rev-vdW-DF2, RPBE and ωB97M-V are such single points on r²SCAN+rVV10's structures, and not those methods' own minima or saddles. RPBE has no dispersion term, so can put a state that dispersion binds, as it does a large adsorbed molecule, far too high.", "search": "Each changed surface was searched with the potential PET-MAD-S 1.6, learned from r²SCAN without spin, with D3(BJ) added, in 144 to 480 relaxations from random starts, short hot dynamics, ligands placed anew and hops of anions. Only forms in which every ligand is whole and bonded to the reacting atom, and no other metal atom has moved by over 1.6 Å, were counted. Those counts include a deeper search, from new starts and with more moves of anions, for the surface without its Ga atom and 3 F. The vacancy was also searched without the limit on moves, which gained 0.1 eV at most. Molecules' shapes and spins were searched with the learned potential OrbMol-v2. DFT relaxed the lowest one or few of each, and its own lowest is given. A lower form may exist.", "crystal": "The bulk crystal is GaF₃ in the space group R-3c, relaxed in r²SCAN+rVV10, with a 5×5×5 mesh of k-points."}, "known_errors": ["This sort missed our check against the temperatures at which chlorosilanes and TiCl₄ begin to etch fluoride powders, which tests only an order. Over 17 cases, the energy of an atom's whole removal from one flat face in r²SCAN+rVV10 put 28 of 38 like pairs (74%) in the measured order, where the mark was 75% and chance gives 50%. Those cases rest on seven slabs, and no other ligand or sort of surface was tested.", "A search with twice the effort and another seed led DFT to a form of one of the changed surfaces over 0.1 eV lower in 11 of 46 repeated cases (by up to 1.33 eV). Those repeats were made without any deeper search. On halides, slabs with 1.5 to 2.1 times the atoms changed 12 cases' energies by 0.076 eV on average (2.1% of their mean size), and by at most 0.22. VASP, on the same structures and where it found the same total moments, changed 26 cases' energies by 0.035 eV on average (1.3% of their mean size), and by at most 0.18. A finer k-mesh changed 24 cases' energies by 0.007 eV on average (0.2% of their mean size), and by at most 0.08.", "With two or more ligands on the atom, one search alone can miss a far lower form. ", "Molecules and crystals passed our check of the changes between like cases, against measured or tabulated enthalpies, which include the vibrations that these energies lack. r²SCAN+rVV10's mean errors, with their shares of the enthalpies' mean size, were 0.17 eV (5%) for 19 sublimations of halides, 0.10 eV (9%) for 13 gaseous dimers and adducts, 0.31 eV (33%) for 9 gas reactions that each exchange two to four F for Cl (half of it from InF₃ alone) and 0.33 eV (35%) for 4 reactions that form gaseous acetylacetonates. In the first two groups its values mostly lie above the enthalpies. On r²SCAN+rVV10's structures the four shares were 4, 8, 50 and 52% in HSE06-D3(BJ); 11, 10, 39 and 46% in rev-vdW-DF2; 43, 42, 41 and 53% in RPBE; 4, 5, 35 and 24% in ωB97M-V.", "Energies are electronic ones, extrapolated to no smearing, with no zero-point, thermal or entropy terms and no spin–orbit coupling. They hold for this slab and coverage, and the slab's size wasn't varied for this case.", "These are differences between minima. No barrier was calculated, nor any decomposition of the ligands, and each gas is the one written molecule, though some would condense or form larger ones."], "values": [{"quantity": "energy to take up the last ligand from its acid", "definition": "[the starting surface] + CH₄ → [the surface with 1 CH₃ on its Ga atom and 1 F fewer] + HF", "eV": {"r²SCAN+rVV10": 0.56, "HSE06-D3(BJ)": 0.4, "rev-vdW-DF2": 0.36, "ωB97M-V": 0.45}}, {"quantity": "energy for the atom to leave with its ligands", "definition": "[the surface with 1 CH₃ on its Ga atom and 1 F fewer] → [the surface without its Ga atom and 3 F] + GaF₂(CH₃)", "eV": {"r²SCAN+rVV10": 3.0, "HSE06-D3(BJ)": 2.54, "rev-vdW-DF2": 2.26, "RPBE": 1.08, "ωB97M-V": 2.84}, "agreement": "The 4 methods with dispersion agree on the sign, and span 0.74 eV, or 25% of r²SCAN+rVV10's value. RPBE, without dispersion, has the same sign as r²SCAN+rVV10."}, {"quantity": "energy for the atom to leave as its plain halide", "definition": "[the starting surface] → [the surface without its Ga atom and 3 F] + GaF₃", "eV": {"r²SCAN+rVV10": 3.0, "HSE06-D3(BJ)": 2.49, "rev-vdW-DF2": 2.16, "RPBE": 0.95, "ωB97M-V": 2.8}, "agreement": "The 4 methods with dispersion agree on the sign, and span 0.84 eV, or 28% of r²SCAN+rVV10's value. RPBE, without dispersion, has the same sign as r²SCAN+rVV10."}, {"quantity": "energy of the whole removal from this site", "definition": "[the starting surface] + CH₄ → [the surface without its Ga atom and 3 F] + GaF₂(CH₃) + HF", "eV": {"r²SCAN+rVV10": 3.55, "HSE06-D3(BJ)": 2.94, "rev-vdW-DF2": 2.62, "RPBE": 1.44, "ωB97M-V": 3.28}, "agreement": "The 4 methods with dispersion agree on the sign, and span 0.93 eV, or 26% of r²SCAN+rVV10's value. RPBE, without dispersion, has the same sign as r²SCAN+rVV10."}, {"quantity": "energy of the whole removal from the bulk crystal", "definition": "[one Ga atom's share of the bulk crystal] + CH₄ → GaF₂(CH₃) + HF", "eV": {"r²SCAN+rVV10": 3.48, "HSE06-D3(BJ)": 2.98, "rev-vdW-DF2": 2.68, "RPBE": 1.63, "ωB97M-V": 3.23}, "agreement": "The 4 methods with dispersion agree on the sign, and span 0.80 eV, or 23% of r²SCAN+rVV10's value. RPBE, without dispersion, has the same sign as r²SCAN+rVV10."}, {"quantity": "dimerisation energy of the product", "definition": "2 GaF₂(CH₃) → (GaF₂(CH₃))₂", "eV": {"r²SCAN+rVV10": -1.89, "HSE06-D3(BJ)": -1.68, "rev-vdW-DF2": -1.54, "RPBE": -1.17, "ωB97M-V": -1.78}, "agreement": "The 4 methods with dispersion agree on the sign, and span 0.35 eV, or 19% of r²SCAN+rVV10's value. RPBE, without dispersion, has the same sign as r²SCAN+rVV10."}, {"quantity": "energy to take up the last ligand from another reagent", "definition": "[the starting surface] + Al(CH₃)₃ → [the surface with 1 CH₃ on its Ga atom and 1 F fewer] + AlF(CH₃)₂", "eV": {"r²SCAN+rVV10": -1.61, "HSE06-D3(BJ)": -1.64, "rev-vdW-DF2": -1.74, "RPBE": -1.69, "ωB97M-V": -1.67}, "agreement": "The 4 methods with dispersion agree on the sign, and span 0.13 eV, or 8% of r²SCAN+rVV10's value. RPBE, without dispersion, has the same sign as r²SCAN+rVV10."}, {"quantity": "energy of the whole removal from this site by that reagent", "definition": "[the starting surface] + Al(CH₃)₃ → [the surface without its Ga atom and 3 F] + GaF₂(CH₃) + AlF(CH₃)₂", "eV": {"r²SCAN+rVV10": 1.38, "HSE06-D3(BJ)": 0.9, "rev-vdW-DF2": 0.52, "RPBE": -0.62, "ωB97M-V": 1.17}, "agreement": "The 4 methods with dispersion agree on the sign, and span 0.86 eV, or 62% of r²SCAN+rVV10's value. RPBE, without dispersion, has the opposite sign to r²SCAN+rVV10."}], "states": {"about": "All of these are r²SCAN+rVV10's, unless a key names another method. An atom's number is its place in the cell, and a bonded neighbour is any atom within about 1.3 times the sum of the covalent radii. A slab's gap and edges are those of the whole thin slab at its k-points, surface states and underside included, so they aren't the material's own. Where a molecule has no bound empty level, its LUMO is a state of its box. The dipole is the whole cell's, and is positive where its positive end is on top. Numbers differ from state to state. Positions are those of the reacting atom, its ligands and their bonded neighbours, or of the atoms around a vacancy, with the vacuum along +z.", "each": [{"state": "the starting surface", "formula": "Ga₄₉F₁₄₇", "bonded_neighbours_Å": {"Ga193": "F195 1.72, F194 1.91, F196 1.93, F177 1.97, F184 1.98, F172 2.29"}, "bonds_that_tie_it_to_the_surface_Å": {"Ga193": [1.91, 1.93, 1.97, 1.98, 2.29]}, "bader_charges_e": {"Ga193": 2.18}, "gap_eV": {"r²SCAN+rVV10": 4.47, "HSE06-D3(BJ)": 6.02}, "band_edges_from_the_vacuum_eV": {"r²SCAN+rVV10": {"highest_filled": -10.18, "lowest_empty": -5.71}, "HSE06-D3(BJ)": {"highest_filled": -11.37, "lowest_empty": -5.35}}, "dipole_e_Å": 0.08, "positions_Å": "F172 0.56 9.53 14.96; F177 -1.67 8.30 16.71; F184 1.10 10.98 16.79; Ga193 -0.15 9.48 17.13; F194 -1.40 10.79 16.54; F195 -0.20 9.50 18.85; F196 1.08 8.05 16.71"}, {"state": "the surface with 1 CH₃ on its Ga atom and 1 F fewer", "formula": "Ga₄₉CH₃F₁₄₆", "other_starts_relaxed_by_dft_lie_higher_by_eV": [0.0, 0.42, 0.45], "bonded_neighbours_Å": {"Ga193": "C196 1.92, F194 1.94, F195 1.98, F177 2.04, F184 2.05"}, "bonds_that_tie_it_to_the_surface_Å": {"Ga193": [1.94, 1.98, 2.04, 2.05]}, "ligands'_bonds_to_metal_atoms_Å": ["CH₃: C196–Ga193 1.92"], "rise_from_its_starting_place_Å": 0.17, "bader_charges_e": {"Ga193": 1.83, "C196": -0.39, "sum over the ligands": -0.25}, "gap_eV": {"r²SCAN+rVV10": 4.0, "HSE06-D3(BJ)": 4.99}, "band_edges_from_the_vacuum_eV": {"r²SCAN+rVV10": {"highest_filled": -9.01, "lowest_empty": -5.01}, "HSE06-D3(BJ)": {"highest_filled": -9.64, "lowest_empty": -4.65}}, "dipole_e_Å": 0.85, "positions_Å": "F177 -1.73 8.29 16.73; F184 1.10 11.00 16.79; Ga193 -0.17 9.48 17.30; F194 -1.40 10.78 16.54; F195 1.07 8.06 16.69; C196 -0.15 9.44 19.22; H197 -0.69 8.55 19.55; H198 0.88 9.39 19.55; H199 -0.63 10.33 19.61"}, {"state": "CH₄", "formula": "CH₄", "bonded_neighbours_Å": {"H1": "C2 1.09"}, "bader_charges_e": {"H1": -0.01, "C2": 0.02}}, {"state": "HF", "formula": "HF", "bonded_neighbours_Å": {"H1": "F2 0.92"}, "bader_charges_e": {"H1": 0.72, "F2": -0.72}}, {"state": "the surface without its Ga atom and 3 F", "formula": "Ga₄₈F₁₄₄", "other_starts_relaxed_by_dft_lie_higher_by_eV": [0.28, 0.46], "bonded_neighbours_Å": {"F172": "Ga44 1.84, Ga48 1.94", "F184": "Ga48 1.74", "F177": "Ga15 1.74", "Ga44": "F173 1.83, F96 1.84, F172 1.84, F171 1.85, F175 1.85", "Ga29": "F78 1.83, F135 1.84, F116 1.84, F77 1.85, F97 1.85"}, "gap_eV": {"r²SCAN+rVV10": 4.49, "HSE06-D3(BJ)": 6.03}, "dipole_e_Å": 0.01, "positions_Å": "Ga29 -2.14 11.32 14.68; Ga44 1.17 7.77 14.68; F172 1.01 9.45 15.44; F177 -2.69 8.33 16.70; F184 1.10 11.87 16.70"}, {"state": "GaF₂(CH₃)", "formula": "GaCH₃F₂", "bonded_neighbours_Å": {"Ga1": "F2 1.74, F3 1.74, C4 1.92"}, "bader_charges_e": {"Ga1": 1.73, "F2": -0.73, "F3": -0.73, "C4": -0.39}, "homo_lumo_gap_eV": {"r²SCAN+rVV10": 7.01, "HSE06-D3(BJ)": 7.84}, "positions_Å": "Ga1 7.39 8.11 7.82; F2 6.88 9.74 8.18; F3 6.44 7.47 6.51; C4 8.80 7.17 8.71; H5 9.23 7.79 9.49; H6 8.41 6.25 9.14; H7 9.57 6.90 7.99"}, {"state": "GaF₃", "formula": "GaF₃", "bonded_neighbours_Å": {"Ga1": "F4 1.72, F2 1.72, F3 1.72"}, "bader_charges_e": {"Ga1": 2.07, "F4": -0.69}}, {"state": "(GaF₂(CH₃))₂", "formula": "Ga₂C₂H₆F₄", "other_starts_relaxed_by_dft_lie_higher_by_eV": [0.08], "bonded_neighbours_Å": {"Ga1": "F2 1.74, F3 1.92, F10 1.92, C4 1.92", "Ga8": "F9 1.74, F10 1.92, F3 1.92, C11 1.92"}, "bader_charges_e": {"Ga1": 1.78, "Ga8": 1.78, "F10": -0.76, "C11": -0.39}}, {"state": "Al(CH₃)₃", "formula": "AlC₃H₉", "bonded_neighbours_Å": {"Al1": "C2 1.95, C10 1.95, C6 1.95"}, "bader_charges_e": {"Al1": 2.35, "C10": -0.75}}, {"state": "AlF(CH₃)₂", "formula": "AlC₂H₆F", "bonded_neighbours_Å": {"Al1": "F2 1.66, C3 1.94, C7 1.94"}, "bader_charges_e": {"Al1": 2.41, "F2": -0.89, "C7": -0.77}}]}, "run_times": ["r²SCAN+rVV10 relaxation in our DFT code, with the learned potential PET-MAD choosing the steps, 11 runs (192 to 199 atoms): 109 to 635 s each on 16 vCPUs (AMD EPYC, Intel Xeon).", "r²SCAN+rVV10 single point in our DFT code, with a search for lower electronic states, 11 runs (192 to 199 atoms): 132 to 470 s each on 16 vCPUs (AMD EPYC, Intel Xeon, Intel Xeon 6975P-C).", "search for low forms with the learned potential PET-MAD and D3(BJ), 6 runs (192 to 199 atoms): 2,170 to 5,739 s each on 16 vCPUs (AMD EPYC, Intel Xeon).", "rev-vdW-DF2 single point in our DFT code, with a search for lower electronic states, 4 runs (192 to 199 atoms): 103 to 176 s each on 16 vCPUs (AMD EPYC, Intel Xeon).", "RPBE single point in our DFT code, with a search for lower electronic states, 4 runs (192 to 199 atoms): 83 to 148 s each on 16 vCPUs (AMD EPYC, Intel Xeon).", "HSE06-D3(BJ) single point in our DFT code, with a search for lower electronic states, 3 runs (192 to 196 atoms): 747 to 936 s each on 16 vCPUs (Intel Xeon).", "a run of our DFT code that needed more memory, 3 runs (192 to 196 atoms): 757 to 2,303 s each on 16 vCPUs (AMD EPYC, Intel Xeon).", "ωB97M-V single point in our DFT code, with a search for lower electronic states, 3 runs (192 to 196 atoms): 1,040 to 5,273 s each on 32 vCPUs (AMD EPYC, Intel Xeon).", "HSE06-D3(BJ) single point in our DFT code, with a search for lower electronic states (199 atoms): 26 s on one H100.", "ωB97M-V single point in our DFT code, with a search for lower electronic states (199 atoms): 73 s on one H100.", "search for a molecule's low forms with the learned potential OrbMol-v2, 7 runs (2 to 13 atoms): 12 to 50 s each on 8 vCPUs (AMD EPYC).", "r²SCAN+rVV10 relaxation of a molecule in our DFT code, with the learned potential OrbMol-v2 choosing the steps, 8 runs (2 to 14 atoms): 12 to 35 s each on 16 vCPUs (AMD EPYC).", "r²SCAN+rVV10 single point of a molecule in our DFT code, with a search for lower electronic states, 6 runs (2 to 13 atoms): 29 to 50 s each on 8 vCPUs (AMD EPYC).", "rev-vdW-DF2 single point of a molecule in our DFT code, with a search for lower electronic states, 6 runs (2 to 13 atoms): 18 to 33 s each on 8 vCPUs (AMD EPYC).", "RPBE single point of a molecule in our DFT code, with a search for lower electronic states, 6 runs (2 to 13 atoms): 9 to 19 s each on 8 vCPUs (AMD EPYC).", "HSE06-D3(BJ) single point of a molecule in our DFT code, with a search for lower electronic states, 6 runs (2 to 13 atoms): 19 to 43 s each on 8 vCPUs (AMD EPYC).", "ωB97M-V single point of a molecule in our DFT code, with a search for lower electronic states, 3 runs (2 to 5 atoms): 61 to 72 s each on 8 vCPUs (AMD EPYC).", "a run of our DFT code that needed more memory, 3 runs (7 to 13 atoms): 31 to 53 s each on 8 vCPUs (AMD EPYC).", "ωB97M-V single point of a molecule in our DFT code, with a search for lower electronic states, 4 runs (7 to 14 atoms): 17 to 19 s each on one H200.", "r²SCAN+rVV10 single point of a molecule in our DFT code, with a search for lower electronic states, 2 runs (14 atoms): 35 to 37 s each on 16 vCPUs (AMD EPYC).", "rev-vdW-DF2 single point of a molecule in our DFT code, with a search for lower electronic states (14 atoms): 22 s on 16 vCPUs (AMD EPYC).", "RPBE single point of a molecule in our DFT code, with a search for lower electronic states (14 atoms): 18 s on 16 vCPUs (AMD EPYC).", "HSE06-D3(BJ) single point of a molecule in our DFT code, with a search for lower electronic states (14 atoms): 11 s on one H100.", "r²SCAN+rVV10 single point of the bulk crystal in our DFT code, with a search for lower electronic states (8 atoms): 5 s on 16 vCPUs (AMD EPYC).", "rev-vdW-DF2 single point of the bulk crystal in our DFT code, with a search for lower electronic states (8 atoms): 5 s on 16 vCPUs (AMD EPYC).", "RPBE single point of the bulk crystal in our DFT code, with a search for lower electronic states (8 atoms): 4 s on 16 vCPUs (AMD EPYC).", "HSE06-D3(BJ) single point of the bulk crystal in our DFT code, with a search for lower electronic states (8 atoms): 56 s on 16 vCPUs (AMD EPYC).", "ωB97M-V single point of the bulk crystal in our DFT code, with a search for lower electronic states (8 atoms): 18 s on one H200."]}